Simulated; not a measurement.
{"what": "The passage of one H₂O molecule from the gas through graphene with a divacancy whose 4 rim atoms are replaced by N.", "series": ["Gases through graphene with a divacancy whose 4 rim atoms are replaced by N (the gas changes)", "H₂O through openings in graphene (the opening changes)"], "method": "Plane-wave PAW DFT in VASP 6.6.1, with Gaussian smearing of 0.05 eV, and a correction of the energy for the cell's dipole. Structures, and every value that names no other method, are from r²SCAN+rVV10 on a shifted 2×2 k-mesh, at its own lattice constant. Structures, paths and vibrations are on quicker settings (450 eV, coarser grids and softer datasets), and the values under energies are single points at 500 eV. At each minimum and top the next lower total moment was tried too. So was the next higher, if the free guest and the empty sheet have that much, if moments were opposed, or if the gap for turning a spin was under 1.2 eV. Where a low-lying state had two or more unpaired electrons on separate atoms, one start with those opposed was tried as well. The values of HSE06+D3(BJ), rev-vdW-DF2, RPBE+D3(0) are single points at those structures, from r²SCAN+rVV10's lowest spin state and any of another total within 0.4 eV, and not their own minima or saddles. D3 is added by the library dftd3, with no three-body term. Each value under energies includes the change that r²SCAN+rVV10 gave on a shifted 4×4 k-mesh. The periodic cell is neutral, with one guest, and the sheet free-standing, with no substrate or field. Spin is collinear, with no spin–orbit coupling. Energies are static, with no zero-point or thermal terms, except where they say so.", "search": "The learned potential PET-MAD-S 1.6 proposed the structures. It relaxed the gas from 36 random places and turns within the sheet, each at a fixed height and within 2.1 Å of the defect's middle, and from ten above it. From 0 of the lowest of those in which the gas and the sheet stayed whole, it pulled the gas out to both sides, which gave no whole way through. For its well, r²SCAN+rVV10 also relaxed the gas from just over that middle, in two turns. Minima were relaxed in r²SCAN+rVV10 with every atom free and the cell fixed. No way was tried on which the gas comes out in pieces or changes atoms with the sheet, and reactions weren't searched for, so a lower route or minimum may exist.", "lab_check": "This kind missed four of its five marks against measurements, in r²SCAN+rVV10, one of them only for want of two rates. The barriers out of bilayer silica's cage for Ar, Kr and Xe are 1% under, 11% over and 22% over those that we infer from release temperatures on Ru (Zhong et al., Adv. Funct. Mater. 29, 1806583), so their rise from Ar to Xe is 57% too steep. Ten wells on graphene are 19% deeper in all than values scaled from graphite's, and neon's twice as deep. Three wells' heights are within 4%. Of twelve measured limits on rates through perfect sheets, ten are met, and for two we have no rate. We found no measured barrier for a known vacancy, boundary or hole, so those are unchecked.", "known_errors": "The search can miss a lower path or minimum. Eight random cases were searched again, harder and from another seed: seven gave the same within 2 meV, and one a top 16% higher. In cells 1.8 times as large, three cases on graphene and h-BN had tops and wells within 7%. The other functionals are at the main one's lattice constant, so part of their spread is strain. In graphene and h-BN, RPBE gains about 0.8 eV for each Å by which the sheet's bonds lengthen in all, which can be most of a low barrier, and rev-vdW-DF2 a third of that. On the chalcogenides that turns the relaxations' noise into up to 0.01 eV, or all of helium's well. ", "definitions": "Energies count from the free, relaxed gas and the empty sheet, unless they say otherwise. The path runs from above the sheet to below it. A height is that of the gas's centre of mass over the sheet's middle plane, as that lies about the opening. A well is a minimum in which the gas is whole, and none of its atoms lies within 1.2 times their covalent radii's sum of one of the sheet's. A minimum that fails that test counts as bonded, but for a noble gas's. The energy that is simply called the well's is that of the lowest before the path's first hump, or where the faces are alike, of any deeper one after its last, whose mirror image would come first. One within the opening is any between the first and last humps, and can lie outside the sheet. The contacts are the shortest, and the tightest for the atoms' covalent radii, and needn't be whole shells. An element's widening is the mean move, away from the gas and within the sheet's plane, of its atom that is nearest to the gas and any up to 0.3 Å further. A tilt is the angle of the line from its O to the mean of its H from the upward normal.", "empty_sheet": {"cell": "C66N4", "lattice_constant_A": 2.456, "faces_are_alike": true, "widest_straight_channel_radius_to_the_nuclei_A": 1.91, "buckling_A": 0.31, "cell_moment_muB": 0, "about": "It was relaxed from the lowest form that an earlier search, in our DFT code, had found from starts near the plain cut. One whose atoms have hopped to other sites could be lower.", "largest_move_as_the_opening_relaxed_A": 0.17}, "free_gas": {"bonds_A": ["O–H 0.964", "O–H 0.964"], "moment_muB": 0}, "outcome": "There is no barrier to give, as the learned potential found no way on which the gas came through whole and left the sheet's atoms in their places. DFT didn't test that. The search met a minimum in which the gas has broken, 0.21 eV under the free gas in r²SCAN+rVV10, which includes any change in the sheet's own form. The barrier to that wasn't calculated.", "energies": {"well_over_the_free_gas_eV": {"r²SCAN+rVV10": -0.52, "HSE06+D3(BJ)": -0.44, "rev-vdW-DF2": -0.46, "RPBE+D3(0)": -0.45}, "bonded_minimum_over_the_free_gas_eV": {"r²SCAN+rVV10": -0.213, "HSE06+D3(BJ)": -0.032, "rev-vdW-DF2": -0.28, "RPBE+D3(0)": 0.06}}, "agreement": {"well_over_the_free_gas": "The 4 functionals span 0.080 eV (15% of r²SCAN+rVV10's value), and agree on the sign."}, "well": {"height_A": 2.29, "from_the_axis_A": 0.33, "tilt_degrees": 136, "own_bonds_A": ["O–H 0.965", "O–H 0.978"], "closest_contacts_A": ["H to N 2.10", "H to N 2.22"], "bader_charge_e": -0.02, "largest_move_of_a_sheet_atom_A": 0.34, "cell_moment_muB": 0}, "bonded_minimum": {"height_A": -1.19, "from_the_axis_A": 0.88, "tilt_degrees": 47, "own_bonds_A": ["O–H 1.242", "O–H 2.208"], "closest_contacts_A": ["O to N 1.35", "H to N 1.04", "H to N 1.17"], "bader_charge_e": 0.48, "largest_move_of_a_sheet_atom_A": 0.43, "cell_moment_muB": 0}, "structures": {"about": "Cartesian positions in Å, from r²SCAN+rVV10, of the guest and then of 24 of the sheet's atoms about its way.", "cell": [[14.737, 0.0, 0.0], [-7.368, 12.762, 0.0], [0.0, 0.0, 14.0]], "empty": ["C -1.75 2.47 -0.07", "N -0.57 1.83 -0.16", "C -1.82 3.90 -0.04", "C 1.82 -3.90 0.04", "N 0.57 -1.83 0.15", "C 1.75 -2.47 0.07", "N 1.87 0.42 -0.16", "C 3.02 -0.28 -0.07", "C 0.58 2.49 -0.13", "C 1.87 1.75 -0.13", "C 0.62 3.92 -0.06", "C 2.99 -1.72 0.00", "C 4.29 0.38 -0.04", "C 3.08 2.50 -0.06", "C -4.29 -0.38 0.04", "C -4.31 -1.79 0.05", "C -3.08 -2.50 0.06", "C -3.02 0.28 0.07", "N -1.87 -0.42 0.15", "C -2.99 1.73 0.00", "C -0.62 -3.92 0.06", "C 0.60 -4.62 0.05", "C -1.87 -1.75 0.13", "C -0.58 -2.49 0.13"], "well": ["O -0.33 -0.17 2.34", "H 0.59 -0.45 2.39", "H -0.41 0.14 1.42", "C -1.75 2.47 0.08", "N -0.56 1.83 0.18", "C -1.82 3.90 0.05", "C 1.82 -3.90 -0.04", "N 0.56 -1.83 -0.16", "C 1.75 -2.47 -0.06", "N 1.87 0.43 0.19", "C 3.02 -0.28 0.09", "C 0.58 2.49 0.15", "C 1.87 1.75 0.15", "C 0.62 3.92 0.07", "C 2.99 -1.72 0.01", "C 4.29 0.38 0.05", "C 3.08 2.50 0.07", "C -4.29 -0.38 -0.05", "C -4.31 -1.79 -0.06", "C -3.08 -2.50 -0.08", "C -3.02 0.27 -0.07", "N -1.87 -0.43 -0.15", "C -2.99 1.72 0.01", "C -0.62 -3.92 -0.07", "C 0.60 -4.62 -0.05", "C -1.87 -1.75 -0.14", "C -0.58 -2.49 -0.14"], "bonded_minimum": ["O -0.50 0.87 -1.40", "H -1.06 0.05 -0.65", "H 1.04 -0.16 -0.21", "C -1.80 2.49 -0.27", "N -0.57 1.93 -0.57", "C -1.82 3.90 -0.10", "C 1.82 -3.90 0.04", "N 0.58 -1.81 0.01", "C 1.76 -2.47 0.00", "N 1.90 0.42 -0.17", "C 3.05 -0.32 -0.08", "C 0.64 2.52 -0.26", "C 1.85 1.79 -0.19", "C 0.63 3.92 -0.08", "C 3.01 -1.74 -0.03", "C 4.30 0.37 -0.05", "C 3.07 2.50 -0.08", "C -4.29 -0.38 0.02", "C -4.30 -1.79 0.10", "C -3.07 -2.50 0.13", "C -3.04 0.29 -0.05", "N -1.89 -0.43 0.03", "C -3.01 1.73 -0.18", "C -0.62 -3.91 0.10", "C 0.60 -4.62 0.07", "C -1.86 -1.79 0.09", "C -0.59 -2.49 0.07"]}, "run_times": ["r²SCAN+rVV10 relaxations of the perfect sheet's unit in VASP, at eight lattice constants (2 atoms): 292 s on 8 vCPUs (AMD EPYC).", "r²SCAN+rVV10 relaxation in VASP, with any trials of other spin states, 7 runs (70 to 73 atoms): 825 to 7,885 s each on 16 vCPUs (AMD EPYC).", "r²SCAN+rVV10 relaxation in VASP, with any trials of other spin states (3 atoms): 185 s on 8 vCPUs (AMD EPYC).", "a search for resting places and paths, by the learned potential PET-MAD-S 1.6 (73 atoms): 327 s on 8 vCPUs (Intel Xeon).", "single points in VASP, with any trials of other spin states, by r²SCAN+rVV10, rev-vdW-DF2, RPBE+D3(0), 3 runs (70 to 73 atoms): 3,658 to 4,664 s each on 16 vCPUs (AMD EPYC, Intel Xeon).", "single points in VASP, with any trials of other spin states, by r²SCAN+rVV10, HSE06+D3(BJ), 3 runs (70 to 73 atoms): 1,493 to 1,982 s each on 32 vCPUs (AMD EPYC).", "the guest's vibrations by finite differences, in r²SCAN+rVV10, in VASP (3 atoms): 719 s on 8 vCPUs (AMD EPYC).", "single points in VASP, with any trials of other spin states, by r²SCAN+rVV10, rev-vdW-DF2, RPBE+D3(0) (3 atoms): 199 s on 8 vCPUs (AMD EPYC).", "single points in VASP, with any trials of other spin states, by r²SCAN+rVV10, HSE06+D3(BJ) (3 atoms): 181 s on 8 vCPUs (AMD EPYC).", "single points in VASP, with any trials of other spin states, by r²SCAN+rVV10 (3 atoms): 125 s on 8 vCPUs (AMD EPYC)."]}